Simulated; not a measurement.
{"series": "Ag on Ba's site in different crystals", "what_changes": "the host, in order of its band gap", "about": "These values are gathered from the members' own records, and the series may have further members that aren't given here. A pair of members is compared in the methods that have both. The methods disagree on it if two put it in opposite orders, each by more than any stated margin, and it's otherwise too close to tell if one is within that margin. Signs are counted likewise. A percentage is null where the mean size is within the margin. Agreement between methods doesn't show that they're right.", "quantities": [{"quantity": "the donor level, at which it stops being positive, in eV below the conduction-band bottom", "methods_and_checks": ["Each member is one guest atom in a supercell at one k-point, corrected for the cell's size, and usually by a larger cell in r²SCAN, which in narrow gaps has four. With VASP its structures were searched for in PBEsol and relaxed in r²SCAN, with rVV10 where that is named. The hybrids HSE06 and DD-RSH-CAM, in our DFT code, start mainly from those and from each other's, and r²SCAN's levels are set against HSE06's band edges, so the three aren't independent. Spin–orbit coupling is left out. Where an element has several sites, members may be on different ones. A value that isn't settled is left out, and the members' own records have further doubts. On 104 measured levels r²SCAN was 14% of the gap off on average, which passed our mark. It missed on 3d metals on a site and in Ge. On 105 measured levels HSE06 was 13% of the gap off on average, which passed our mark. It missed on 3d metals on a site, on interstitials and in Ge. On 98 measured levels DD-RSH-CAM was 16% of the gap off on average, which passed our mark. It missed on 3d metals on a site, on interstitials, in Ge, on single acceptors, on interstitial hydrogen and on 3d metals. The tests of the method as it's run here weren't blind: the calculation, and our rules for which values count, were refined after results on those cases had been seen, though nothing was fitted to them. In earlier blind tests against measurement, all three passed our mark on hydrogen and missed it on single donors, and r²SCAN passed it on 3d metals and missed it on single acceptors. A level in the gap is never negative, so the tally of signs says nothing here."], "members": [{"member": "BaTiO3 (P4mm)", "note": "It is (+1/−1) in each method. The host is probably unstable at 0 K.", "r²SCAN": 2.38, "HSE06": 2.44, "DD-RSH-CAM": 3.05}, {"member": "BaTiO3 (R3m)", "note": "It is (+1/−1) in HSE06 and DD-RSH-CAM. It rests on a trapped carrier's orbital in r²SCAN.", "r²SCAN": 2.96, "HSE06": 3.23, "DD-RSH-CAM": 3.9}], "agreement": {"margin": 0.05, "all methods": {"on_each_member's_sign": {"agree": 2, "disagree": 0}, "on_each_pair's_order": {"agree": 1, "disagree": 0}}, "HSE06 against r²SCAN": {"on_each_member's_sign": {"agree": 2, "disagree": 0}, "on_each_pair's_order": {"agree": 1, "disagree": 0}, "mean_difference": 0.165, "mean_absolute_difference_as_percent_of_the_mean_size": 6.2, "mean_absolute_difference_in_changes_between_members_as_percent_of_their_mean_size": 36.2}, "DD-RSH-CAM against r²SCAN": {"on_each_member's_sign": {"agree": 2, "disagree": 0}, "on_each_pair's_order": {"agree": 1, "disagree": 0}, "mean_difference": 0.805, "mean_absolute_difference_as_percent_of_the_mean_size": 30.1, "mean_absolute_difference_in_changes_between_members_as_percent_of_their_mean_size": 46.6}}}, {"quantity": "the acceptor level, at which it turns negative, in eV above the valence-band top", "methods_and_checks": ["Each member is one guest atom in a supercell at one k-point, corrected for the cell's size, and usually by a larger cell in r²SCAN, which in narrow gaps has four. With VASP its structures were searched for in PBEsol and relaxed in r²SCAN, with rVV10 where that is named. The hybrids HSE06 and DD-RSH-CAM, in our DFT code, start mainly from those and from each other's, and r²SCAN's levels are set against HSE06's band edges, so the three aren't independent. Spin–orbit coupling is left out. Where an element has several sites, members may be on different ones. A value that isn't settled is left out, and the members' own records have further doubts. On 104 measured levels r²SCAN was 14% of the gap off on average, which passed our mark. It missed on 3d metals on a site and in Ge. On 105 measured levels HSE06 was 13% of the gap off on average, which passed our mark. It missed on 3d metals on a site, on interstitials and in Ge. On 98 measured levels DD-RSH-CAM was 16% of the gap off on average, which passed our mark. It missed on 3d metals on a site, on interstitials, in Ge, on single acceptors, on interstitial hydrogen and on 3d metals. The tests of the method as it's run here weren't blind: the calculation, and our rules for which values count, were refined after results on those cases had been seen, though nothing was fitted to them. In earlier blind tests against measurement, all three passed our mark on hydrogen and missed it on single donors, and r²SCAN passed it on 3d metals and missed it on single acceptors. A level in the gap is never negative, so the tally of signs says nothing here."], "members": [{"member": "BaTiO3 (P4mm)", "note": "It is (+1/−1) in each method. The host is probably unstable at 0 K.", "r²SCAN": 0.93, "HSE06": 0.91, "DD-RSH-CAM": 1.26}, {"member": "BaTiO3 (R3m)", "note": "It is (+1/−1) in HSE06 and DD-RSH-CAM. It rests on a trapped carrier's orbital in r²SCAN.", "r²SCAN": 1.02, "HSE06": 0.93, "DD-RSH-CAM": 1.29}], "agreement": {"margin": 0.05, "all methods": {"on_each_member's_sign": {"agree": 2, "disagree": 0}, "on_each_pair's_order": {"agree": 0, "disagree": 0, "too_close_to_tell": 1}}, "HSE06 against r²SCAN": {"on_each_member's_sign": {"agree": 2, "disagree": 0}, "on_each_pair's_order": {"agree": 0, "disagree": 0, "too_close_to_tell": 1}, "mean_difference": -0.055, "mean_absolute_difference_as_percent_of_the_mean_size": 5.6, "mean_absolute_difference_in_changes_between_members_as_percent_of_their_mean_size": 77.8}, "DD-RSH-CAM against r²SCAN": {"on_each_member's_sign": {"agree": 2, "disagree": 0}, "on_each_pair's_order": {"agree": 0, "disagree": 0, "too_close_to_tell": 1}, "mean_difference": 0.3, "mean_absolute_difference_as_percent_of_the_mean_size": 30.8, "mean_absolute_difference_in_changes_between_members_as_percent_of_their_mean_size": 66.7}}}, {"quantity": "formation energy from the elements at 0 K, with the Fermi level in mid-gap, in eV", "methods_and_checks": ["The guest comes from its element at 0 K, and any atom that it replaces returns to its own, so no compound limits their chemical potentials. The Fermi level is in the middle of HSE06's gap, and each method has its own lowest charge there. The elements have r²SCAN's structures and magnetic orders in each method, but for weak moments and moves worth under 0.05 eV, and any change that r²SCAN found in a larger supercell is added in each. Unless it's noted otherwise, the r²SCAN and rev-vdW-DF2 values are VASP's, shifted by our DFT code's difference from it on single points in r²SCAN. The HSE06 value comes from the same code and supercells as its levels, with no dispersion forces. The rev-vdW-DF2 value comes from single points in VASP on r²SCAN's structures and spins, at each charge within 0.5 eV of the lowest in r²SCAN. HSE06's and rev-vdW-DF2's formation energies haven't been checked against measurements."], "members": [{"member": "BaTiO3 (P4mm)", "note": "The host is probably unstable at 0 K.", "r²SCAN": 7.03, "HSE06": 6.72, "rev-vdW-DF2": 6.99}, {"member": "BaTiO3 (R3m)", "r²SCAN": 7.0, "HSE06": 6.66, "rev-vdW-DF2": 6.96}], "agreement": {"margin": 0.1, "all methods": {"on_each_member's_sign": {"agree": 2, "disagree": 0}, "on_each_pair's_order": {"agree": 0, "disagree": 0, "too_close_to_tell": 1}}, "HSE06 against r²SCAN": {"on_each_member's_sign": {"agree": 2, "disagree": 0}, "on_each_pair's_order": {"agree": 0, "disagree": 0, "too_close_to_tell": 1}, "mean_difference": -0.325, "mean_absolute_difference_as_percent_of_the_mean_size": 4.6, "mean_absolute_difference_in_changes_between_members_as_percent_of_their_mean_size": null}, "rev-vdW-DF2 against r²SCAN": {"on_each_member's_sign": {"agree": 2, "disagree": 0}, "on_each_pair's_order": {"agree": 0, "disagree": 0, "too_close_to_tell": 1}, "mean_difference": -0.04, "mean_absolute_difference_as_percent_of_the_mean_size": 0.6, "mean_absolute_difference_in_changes_between_members_as_percent_of_their_mean_size": null}}}]}